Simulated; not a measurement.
{"formula": "Li4Dy3YS8", "space_group": "R-3m", "property": "band gap", "method": {"name": "HSE06, without phonons or spin–orbit coupling", "program": "our DFT code", "known_error": "In our tests on six semiconductors with 4f electrons in the core, HSE06's gap was narrower than the measured one, mostly an edge of absorption, by 0.35 eV on average and by up to 0.6."}, "notes": ["Whether the gap is direct is left open, since the calculated cell is nearly 4 copies of a smaller one, whose bands it folds together.", "Real 4f levels can lie within the gap, and absorb light below it.", "The remaining notes are on the crystal's structure and ground state.", "Dy is calculated as trivalent, with its 4f electrons held in the core, so their moment and levels are left out. Its PAW file is pslibrary's, regenerated with an added f projector that was set by agreement with VASP."], "values": {"band_gap_eV": 2.85, "gap_type": null, "least_direct_gap_eV": null}, "structure": {"cell": {"a": 7.809, "c": 18.514}, "sites": [["Li", "3a", 0, 0, 0], ["Li", "9e", 0.5, 0, 0], ["Dy", "9d", 0.5, 0, 0.5], ["Y", "3b", 0, 0, 0.5], ["S", "6c", 0, 0, 0.2498], ["S", "18h", 0.1665, 0.8335, 0.0835]], "relaxed_in": "r²SCAN", "starting_structure": "a calculated one from the Alexandria database"}, "ground_state": {"method": "r²SCAN", "program": "our DFT code", "energy_above_hull_meV_per_atom": 0, "band_gap_eV": 2.34, "magnetic_order_without_4f_moments": "none"}, "run_times": {"this_property": ["Our DFT code, HSE06 single point with band energies (16 atoms, 3×3×3 k-mesh, bands at 3 k-points): 50 s on 16 vCPUs (AMD EPYC)."]}}